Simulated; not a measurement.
{"formula": "Re2Al", "space_group": "I4/mmm", "property": "relaxed structure and ground state", "method": {"name": "optB88-vdW", "program": "VASP 6.6.1", "in_general": "The crystal is relaxed with density functional theory in VASP, a plane-wave PAW code, using optB88-vdW, a nonlocal van der Waals functional, with spin. DFT starts from a learned potential's guess (PET-MAD or PET-OMat) where that lies near the starting structure, and from the starting structure too where the guess goes far. A few collinear magnetic orders are tried wherever a moment survives, and the relaxation keeps the starting symmetry unless such an order lowers it. All this is at 0 K, for perfectly ordered crystals, without zero-point energy, spin–orbit coupling or a Hubbard U. VASP gives the energies, forces and stresses, and our own optimiser moves the atoms and the cell, with the stress corrected for the finite cutoff."}, "structure": {"cell": {"a": 2.997, "c": 9.664}, "sites": [["Re", "4e", 0, 0, 0.3313], ["Al", "2a", 0, 0, 0]], "relaxed_in": "optB88-vdW", "starting_structure": "a calculated one from the Materials Project", "before_relaxation": {"space_group": "I4/mmm", "cell": {"a": 2.994, "c": 9.54}, "sites": [["Re", "4e", 0, 0, 0.331], ["Al", "2a", 0, 0, 0]]}}, "values": {"volume_Å3_per_atom": 14.47, "density_g_per_cm3": 15.28, "formation_energy_eV_per_atom": -0.249, "band_gap_eV": 0.0, "magnetic_order": "none"}, "notes_on_the_results": {"notes": ["Relaxed Re₂Al: space group I4/mmm, 3 atoms in the primitive cell, 14.47 Å³ per atom, 15.28 g/cm³", "Neighbours: Re has 9 Re (4 at 2.64, 4 at 3.00 and 1 at 3.26 Å) and 4 Al at 2.67 Å [1 more Al at 3.20 Å]. Al has 8 Re at 2.67 Å and 4 Al at 3.00 Å.", "Formation energy: −0.249 eV per atom, from hcp Re (space group P6_3/mmc) and fcc Al (space group Fm-3m).", "Magnetism: no moments. No lower state came from starting with parallel spins.", "Band gap (optB88-vdW): none, so it is a metal. The density of states at the Fermi level, averaged over about 0.1 eV, is 0.48 per eV per atom."]}, "run_times": {"this_calculation": ["VASP, optB88-vdW single point, 3 runs (3 atoms, light settings): from 15 s (512 k-points) to 30 s (100 k-points, spin-polarised) on 16 vCPUs, summing to 63 s.", "The learned potential PET-OMat, finite-difference Hessian to precondition DFT's relaxation, 2 runs (3 atoms): 7 to 8 s each on 4 vCPUs (Intel Xeon).", "VASP, optB88-vdW relaxation, 2 runs (3 atoms, 4 steps): 47 s (512 k-points) and 2.7 min (2,700 k-points) on 16 vCPUs (Intel Xeon).", "VASP, optB88-vdW single point with band energies (3 atoms, 972 k-points, bands at 256 k-points): 35 s on 16 vCPUs (AMD EPYC).", "Together these used 82 vCPU-minutes."]}}